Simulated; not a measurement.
{"series": "on several surfaces: HfCl₄ binds at X–H and loses Cl as HCl", "what_changes": "the surface", "about": "These values are gathered from the members' own records, and the series may have further members that aren't given here. A pair of members is compared in the methods that have both. The methods disagree on it if two put it in opposite orders, each by more than any stated margin, and it's otherwise too close to tell if one is within that margin. Signs are counted likewise. A percentage is null where the mean size is within the margin. Agreement between methods doesn't show that they're right.", "quantities": [{"quantity": "the barrier from the lowest earlier minimum on the surface to the saddle, in eV", "methods_and_checks": ["Plane-wave PAW DFT on slabs in VASP 6.6.1, with no zero-point terms. A learned potential proposed the structures, r²SCAN+rVV10 converged them, and any other method is a single point on those. This sort of step missed our check against measurements. Against 4 measured apparent activation energies, of silanes with silica's OH and of water with Al–CH₃, with zero-point terms added, r²SCAN+rVV10 was off by 0.27 eV on average (31% of their mean size), and too low in 2. On the same structures the error was 0.26 eV (30%) in HSE06-D3(BJ), 0.28 eV (33%) in rev-vdW-DF2, 0.48 eV (56%) in RPBE. Of 5 differences over 0.3 eV between those cases, r²SCAN+rVV10 had the right sign in 3, and was off by 0.45 eV (55%) on average. One reference was measured in supercritical CO₂, and one is our slope through two measured rates. No barrier of a metal precursor, or on a nitride, was checked. As a rough test of energies, one molecule's ligand exchanges in r²SCAN+rVV10 released this share of a whole cycle's measured heat, which includes the film's condensation: 72% for Al₂O₃. These checks, and any counts of repeated searches, are from calculations in our DFT code, another code. On our DFT code's structures for 81 cases, VASP's barriers and energies differed from that code's by a mean 0.016 eV in r²SCAN+rVV10 (1.4% of their mean size), by 0.009 eV or less in HSE06-D3(BJ) and RPBE (under 1%), and by 0.031 eV in rev-vdW-DF2 (3%). In the 38 quickest of 64 cases that were repeated whole, r²SCAN+rVV10's values differed by a median 0.013 eV (1%). But three of those searches ended with another path or site, and had values up to fourfold, or 1.5 eV, apart. RPBE has no dispersion term, so can put a state that dispersion binds, as it does a large adsorbed molecule, far too high. The methods' agreement is therefore also counted without it."], "members": [{"member": "amorphous Ta₂O₅ with 4.7 OH per nm²", "note": "Its own record lists a doubt. It lies at whichever site of one amorphous patch its own search chose, so a difference from another member can be that of their sites.", "r²SCAN+rVV10": 0.84, "HSE06-D3(BJ)": 0.75, "rev-vdW-DF2": 0.74, "RPBE": 0.21}, {"member": "chlorinated α-Al₂O₃(0001), with 5.1 terminal Cl and 5.1 bridging OH per nm²", "note": "Its own record lists a doubt.", "r²SCAN+rVV10": 1.96, "HSE06-D3(BJ)": 1.91, "rev-vdW-DF2": 1.91, "RPBE": 2.95}, {"member": "hydroxylated monoclinic HfO₂(-111), with 2.3 terminal OH, 2.3 bridging OH and 2.3 H₂O per nm²", "note": "Only a part of the step has a saddle."}, {"member": "hydroxylated monoclinic ZrO₂(-111), with 2.3 terminal OH, 2.3 bridging OH and 2.3 H₂O per nm²", "note": "Its own record lists a doubt.", "r²SCAN+rVV10": 1.59, "HSE06-D3(BJ)": 1.6, "rev-vdW-DF2": 1.39, "RPBE": 0.8}, {"member": "hydroxylated wurtzite ZnO(10-10), with 3.0 terminal OH, 3.0 bridging OH and 3.0 H₂O per nm²", "note": "No path was found."}, {"member": "hydroxylated α-Al₂O₃(0001), with 5.1 terminal OH and 5.1 bridging OH per nm²", "note": "Its own record lists a doubt. Its largest rise ends at a product far above its lowest.", "r²SCAN+rVV10": 1.48, "HSE06-D3(BJ)": 1.54, "rev-vdW-DF2": 1.45, "RPBE": 2.34}], "agreement": {"margin": 0.03, "all methods but RPBE": {"on_each_member's_sign": {"agree": 4, "disagree": 0}, "on_each_pair's_order": {"agree": 5, "disagree": 1}}, "all methods": {"on_each_member's_sign": {"agree": 4, "disagree": 0}, "on_each_pair's_order": {"agree": 5, "disagree": 1}}, "HSE06-D3(BJ) against r²SCAN+rVV10": {"on_each_member's_sign": {"agree": 4, "disagree": 0}, "on_each_pair's_order": {"agree": 6, "disagree": 0}, "mean_difference": -0.0175, "mean_absolute_difference_as_percent_of_the_mean_size": 3.6, "mean_absolute_difference_in_changes_between_members_as_percent_of_their_mean_size": 14.7}, "rev-vdW-DF2 against r²SCAN+rVV10": {"on_each_member's_sign": {"agree": 4, "disagree": 0}, "on_each_pair's_order": {"agree": 5, "disagree": 1}, "mean_difference": -0.095, "mean_absolute_difference_as_percent_of_the_mean_size": 6.5, "mean_absolute_difference_in_changes_between_members_as_percent_of_their_mean_size": 16.1}, "RPBE against r²SCAN+rVV10": {"on_each_member's_sign": {"agree": 4, "disagree": 0}, "on_each_pair's_order": {"agree": 5, "disagree": 1}, "mean_difference": 0.108, "mean_absolute_difference_as_percent_of_the_mean_size": 55.7, "mean_absolute_difference_in_changes_between_members_as_percent_of_their_mean_size": 196.8}}}, {"quantity": "the largest rise on the whole way from the reactants to the products, any desorption included, in eV", "methods_and_checks": ["Plane-wave PAW DFT on slabs in VASP 6.6.1, with no zero-point terms. A learned potential proposed the structures, r²SCAN+rVV10 converged them, and any other method is a single point on those. This sort of step missed our check against measurements. Against 4 measured apparent activation energies, of silanes with silica's OH and of water with Al–CH₃, with zero-point terms added, r²SCAN+rVV10 was off by 0.27 eV on average (31% of their mean size), and too low in 2. On the same structures the error was 0.26 eV (30%) in HSE06-D3(BJ), 0.28 eV (33%) in rev-vdW-DF2, 0.48 eV (56%) in RPBE. Of 5 differences over 0.3 eV between those cases, r²SCAN+rVV10 had the right sign in 3, and was off by 0.45 eV (55%) on average. One reference was measured in supercritical CO₂, and one is our slope through two measured rates. No barrier of a metal precursor, or on a nitride, was checked. As a rough test of energies, one molecule's ligand exchanges in r²SCAN+rVV10 released this share of a whole cycle's measured heat, which includes the film's condensation: 72% for Al₂O₃. These checks, and any counts of repeated searches, are from calculations in our DFT code, another code. On our DFT code's structures for 81 cases, VASP's barriers and energies differed from that code's by a mean 0.016 eV in r²SCAN+rVV10 (1.4% of their mean size), by 0.009 eV or less in HSE06-D3(BJ) and RPBE (under 1%), and by 0.031 eV in rev-vdW-DF2 (3%). In the 38 quickest of 64 cases that were repeated whole, r²SCAN+rVV10's values differed by a median 0.013 eV (1%). But three of those searches ended with another path or site, and had values up to fourfold, or 1.5 eV, apart. RPBE has no dispersion term, so can put a state that dispersion binds, as it does a large adsorbed molecule, far too high. The methods' agreement is therefore also counted without it."], "members": [{"member": "amorphous Ta₂O₅ with 4.7 OH per nm²", "note": "Its own record lists a doubt. It lies at whichever site of one amorphous patch its own search chose, so a difference from another member can be that of their sites.", "r²SCAN+rVV10": 0.84, "HSE06-D3(BJ)": 0.75, "rev-vdW-DF2": 0.74, "RPBE": 0.21}, {"member": "chlorinated α-Al₂O₃(0001), with 5.1 terminal Cl and 5.1 bridging OH per nm²", "note": "Its own record lists a doubt.", "r²SCAN+rVV10": 1.96, "HSE06-D3(BJ)": 1.91, "rev-vdW-DF2": 1.91, "RPBE": 3.91}, {"member": "hydroxylated monoclinic HfO₂(-111), with 2.3 terminal OH, 2.3 bridging OH and 2.3 H₂O per nm²", "note": "Its own record lists a doubt. Its largest rise ends at a product far above its lowest.", "r²SCAN+rVV10": 2.01, "HSE06-D3(BJ)": 2.03, "rev-vdW-DF2": 1.83, "RPBE": 1.17}, {"member": "hydroxylated monoclinic ZrO₂(-111), with 2.3 terminal OH, 2.3 bridging OH and 2.3 H₂O per nm²", "note": "Its own record lists a doubt.", "r²SCAN+rVV10": 1.59, "HSE06-D3(BJ)": 1.6, "rev-vdW-DF2": 1.39, "RPBE": 0.8}, {"member": "hydroxylated wurtzite ZnO(10-10), with 3.0 terminal OH, 3.0 bridging OH and 3.0 H₂O per nm²", "note": "No path was found."}, {"member": "hydroxylated α-Al₂O₃(0001), with 5.1 terminal OH and 5.1 bridging OH per nm²", "note": "Its own record lists a doubt. Its largest rise ends at a product far above its lowest.", "r²SCAN+rVV10": 1.55, "HSE06-D3(BJ)": 1.54, "rev-vdW-DF2": 1.45, "RPBE": 2.34}], "agreement": {"margin": 0.03, "all methods but RPBE": {"on_each_member's_sign": {"agree": 5, "disagree": 0}, "on_each_pair's_order": {"agree": 8, "disagree": 2}}, "all methods": {"on_each_member's_sign": {"agree": 5, "disagree": 0}, "on_each_pair's_order": {"agree": 7, "disagree": 3}}, "HSE06-D3(BJ) against r²SCAN+rVV10": {"on_each_member's_sign": {"agree": 5, "disagree": 0}, "on_each_pair's_order": {"agree": 10, "disagree": 0}, "mean_difference": -0.024, "mean_absolute_difference_as_percent_of_the_mean_size": 2.3, "mean_absolute_difference_in_changes_between_members_as_percent_of_their_mean_size": 10.2}, "rev-vdW-DF2 against r²SCAN+rVV10": {"on_each_member's_sign": {"agree": 5, "disagree": 0}, "on_each_pair's_order": {"agree": 8, "disagree": 2}, "mean_difference": -0.126, "mean_absolute_difference_as_percent_of_the_mean_size": 7.9, "mean_absolute_difference_in_changes_between_members_as_percent_of_their_mean_size": 13.8}, "RPBE against r²SCAN+rVV10": {"on_each_member's_sign": {"agree": 5, "disagree": 0}, "on_each_pair's_order": {"agree": 7, "disagree": 3}, "mean_difference": 0.096, "mean_absolute_difference_as_percent_of_the_mean_size": 62.9, "mean_absolute_difference_in_changes_between_members_as_percent_of_their_mean_size": 260.4}}}, {"quantity": "the saddle's energy from the gas, in eV", "methods_and_checks": ["Plane-wave PAW DFT on slabs in VASP 6.6.1, with no zero-point terms. A learned potential proposed the structures, r²SCAN+rVV10 converged them, and any other method is a single point on those. This sort of step missed our check against measurements. Against 4 measured apparent activation energies, of silanes with silica's OH and of water with Al–CH₃, with zero-point terms added, r²SCAN+rVV10 was off by 0.27 eV on average (31% of their mean size), and too low in 2. On the same structures the error was 0.26 eV (30%) in HSE06-D3(BJ), 0.28 eV (33%) in rev-vdW-DF2, 0.48 eV (56%) in RPBE. Of 5 differences over 0.3 eV between those cases, r²SCAN+rVV10 had the right sign in 3, and was off by 0.45 eV (55%) on average. One reference was measured in supercritical CO₂, and one is our slope through two measured rates. No barrier of a metal precursor, or on a nitride, was checked. As a rough test of energies, one molecule's ligand exchanges in r²SCAN+rVV10 released this share of a whole cycle's measured heat, which includes the film's condensation: 72% for Al₂O₃. These checks, and any counts of repeated searches, are from calculations in our DFT code, another code. On our DFT code's structures for 81 cases, VASP's barriers and energies differed from that code's by a mean 0.016 eV in r²SCAN+rVV10 (1.4% of their mean size), by 0.009 eV or less in HSE06-D3(BJ) and RPBE (under 1%), and by 0.031 eV in rev-vdW-DF2 (3%). In the 38 quickest of 64 cases that were repeated whole, r²SCAN+rVV10's values differed by a median 0.013 eV (1%). But three of those searches ended with another path or site, and had values up to fourfold, or 1.5 eV, apart. RPBE has no dispersion term, so can put a state that dispersion binds, as it does a large adsorbed molecule, far too high. The methods' agreement is therefore also counted without it."], "members": [{"member": "amorphous Ta₂O₅ with 4.7 OH per nm²", "note": "Its own record lists a doubt. It lies at whichever site of one amorphous patch its own search chose, so a difference from another member can be that of their sites.", "r²SCAN+rVV10": -1.42, "HSE06-D3(BJ)": -1.56, "rev-vdW-DF2": -1.21, "RPBE": -0.08}, {"member": "chlorinated α-Al₂O₃(0001), with 5.1 terminal Cl and 5.1 bridging OH per nm²", "note": "Its own record lists a doubt.", "r²SCAN+rVV10": 1.6, "HSE06-D3(BJ)": 1.42, "rev-vdW-DF2": 1.62, "RPBE": 3.9}, {"member": "hydroxylated monoclinic HfO₂(-111), with 2.3 terminal OH, 2.3 bridging OH and 2.3 H₂O per nm²", "note": "Only a part of the step has a saddle."}, {"member": "hydroxylated monoclinic ZrO₂(-111), with 2.3 terminal OH, 2.3 bridging OH and 2.3 H₂O per nm²", "note": "Its own record lists a doubt.", "r²SCAN+rVV10": -1.34, "HSE06-D3(BJ)": -1.48, "rev-vdW-DF2": -1.04, "RPBE": 0.29}, {"member": "hydroxylated wurtzite ZnO(10-10), with 3.0 terminal OH, 3.0 bridging OH and 3.0 H₂O per nm²", "note": "No path was found."}, {"member": "hydroxylated α-Al₂O₃(0001), with 5.1 terminal OH and 5.1 bridging OH per nm²", "note": "Its own record lists a doubt. Its largest rise ends at a product far above its lowest.", "r²SCAN+rVV10": -0.62, "HSE06-D3(BJ)": -0.59, "rev-vdW-DF2": -0.38, "RPBE": 2.09}], "agreement": {"margin": 0.03, "all methods but RPBE": {"on_each_member's_sign": {"agree": 4, "disagree": 0}, "on_each_pair's_order": {"agree": 6, "disagree": 0}}, "all methods": {"on_each_member's_sign": {"agree": 2, "disagree": 2}, "on_each_pair's_order": {"agree": 6, "disagree": 0}}, "HSE06-D3(BJ) against r²SCAN+rVV10": {"on_each_member's_sign": {"agree": 4, "disagree": 0}, "on_each_pair's_order": {"agree": 6, "disagree": 0}, "mean_difference": -0.108, "mean_absolute_difference_as_percent_of_the_mean_size": 9.8, "mean_absolute_difference_in_changes_between_members_as_percent_of_their_mean_size": 6.4}, "rev-vdW-DF2 against r²SCAN+rVV10": {"on_each_member's_sign": {"agree": 4, "disagree": 0}, "on_each_pair's_order": {"agree": 6, "disagree": 0}, "mean_difference": 0.193, "mean_absolute_difference_as_percent_of_the_mean_size": 15.5, "mean_absolute_difference_in_changes_between_members_as_percent_of_their_mean_size": 8.9}, "RPBE against r²SCAN+rVV10": {"on_each_member's_sign": {"agree": 2, "disagree": 2}, "on_each_pair's_order": {"agree": 6, "disagree": 0}, "mean_difference": 1.99, "mean_absolute_difference_as_percent_of_the_mean_size": 160.2, "mean_absolute_difference_in_changes_between_members_as_percent_of_their_mean_size": 48.9}}}, {"quantity": "the adsorption energy, in eV", "methods_and_checks": ["Plane-wave PAW DFT on slabs in VASP 6.6.1, with no zero-point terms. A learned potential proposed the structures, r²SCAN+rVV10 converged them, and any other method is a single point on those. This sort of step missed our check against measurements. Against 4 measured apparent activation energies, of silanes with silica's OH and of water with Al–CH₃, with zero-point terms added, r²SCAN+rVV10 was off by 0.27 eV on average (31% of their mean size), and too low in 2. On the same structures the error was 0.26 eV (30%) in HSE06-D3(BJ), 0.28 eV (33%) in rev-vdW-DF2, 0.48 eV (56%) in RPBE. Of 5 differences over 0.3 eV between those cases, r²SCAN+rVV10 had the right sign in 3, and was off by 0.45 eV (55%) on average. One reference was measured in supercritical CO₂, and one is our slope through two measured rates. No barrier of a metal precursor, or on a nitride, was checked. As a rough test of energies, one molecule's ligand exchanges in r²SCAN+rVV10 released this share of a whole cycle's measured heat, which includes the film's condensation: 72% for Al₂O₃. These checks, and any counts of repeated searches, are from calculations in our DFT code, another code. On our DFT code's structures for 81 cases, VASP's barriers and energies differed from that code's by a mean 0.016 eV in r²SCAN+rVV10 (1.4% of their mean size), by 0.009 eV or less in HSE06-D3(BJ) and RPBE (under 1%), and by 0.031 eV in rev-vdW-DF2 (3%). In the 38 quickest of 64 cases that were repeated whole, r²SCAN+rVV10's values differed by a median 0.013 eV (1%). But three of those searches ended with another path or site, and had values up to fourfold, or 1.5 eV, apart. RPBE has no dispersion term, so can put a state that dispersion binds, as it does a large adsorbed molecule, far too high. The methods' agreement is therefore also counted without it."], "members": [{"member": "amorphous Ta₂O₅ with 4.7 OH per nm²", "note": "Its own record lists a doubt. It lies at whichever site of one amorphous patch its own search chose, so a difference from another member can be that of their sites.", "r²SCAN+rVV10": -2.26, "HSE06-D3(BJ)": -2.3, "rev-vdW-DF2": -1.94, "RPBE": -0.29}, {"member": "chlorinated α-Al₂O₃(0001), with 5.1 terminal Cl and 5.1 bridging OH per nm²", "note": "Its own record lists a doubt.", "r²SCAN+rVV10": -0.36, "HSE06-D3(BJ)": -0.49, "rev-vdW-DF2": -0.29, "RPBE": 0.95}, {"member": "hydroxylated monoclinic HfO₂(-111), with 2.3 terminal OH, 2.3 bridging OH and 2.3 H₂O per nm²", "note": "Its own record lists a doubt. In its adsorbed state a bond of the surface's own has already changed. Its largest rise ends at a product far above its lowest.", "r²SCAN+rVV10": -2.89, "HSE06-D3(BJ)": -3.0, "rev-vdW-DF2": -2.37, "RPBE": -0.48}, {"member": "hydroxylated monoclinic ZrO₂(-111), with 2.3 terminal OH, 2.3 bridging OH and 2.3 H₂O per nm²", "note": "Its own record lists a doubt. In its adsorbed state a bond of the surface's own has already changed.", "r²SCAN+rVV10": -2.93, "HSE06-D3(BJ)": -3.07, "rev-vdW-DF2": -2.43, "RPBE": -0.51}, {"member": "hydroxylated wurtzite ZnO(10-10), with 3.0 terminal OH, 3.0 bridging OH and 3.0 H₂O per nm²", "note": "Its own record lists a doubt. In its adsorbed state a bond of the surface's own has already changed.", "r²SCAN+rVV10": -2.4, "HSE06-D3(BJ)": -2.33, "rev-vdW-DF2": -1.76, "RPBE": 0.11}, {"member": "hydroxylated α-Al₂O₃(0001), with 5.1 terminal OH and 5.1 bridging OH per nm²", "note": "Its own record lists a doubt. In its adsorbed state a bond of the surface's own has already changed. Its largest rise ends at a product far above its lowest.", "r²SCAN+rVV10": -2.11, "HSE06-D3(BJ)": -2.13, "rev-vdW-DF2": -1.83, "RPBE": -0.25}], "agreement": {"margin": 0.03, "all methods but RPBE": {"on_each_member's_sign": {"agree": 6, "disagree": 0}, "on_each_pair's_order": {"agree": 13, "disagree": 2}}, "all methods": {"on_each_member's_sign": {"agree": 4, "disagree": 2}, "on_each_pair's_order": {"agree": 12, "disagree": 2, "too_close_to_tell": 1}}, "HSE06-D3(BJ) against r²SCAN+rVV10": {"on_each_member's_sign": {"agree": 6, "disagree": 0}, "on_each_pair's_order": {"agree": 14, "disagree": 0, "too_close_to_tell": 1}, "mean_difference": -0.0617, "mean_absolute_difference_as_percent_of_the_mean_size": 3.9, "mean_absolute_difference_in_changes_between_members_as_percent_of_their_mean_size": 9.5}, "rev-vdW-DF2 against r²SCAN+rVV10": {"on_each_member's_sign": {"agree": 6, "disagree": 0}, "on_each_pair's_order": {"agree": 13, "disagree": 2}, "mean_difference": 0.388, "mean_absolute_difference_as_percent_of_the_mean_size": 18.0, "mean_absolute_difference_in_changes_between_members_as_percent_of_their_mean_size": 24.5}, "RPBE against r²SCAN+rVV10": {"on_each_member's_sign": {"agree": 4, "disagree": 2}, "on_each_pair's_order": {"agree": 12, "disagree": 2, "too_close_to_tell": 1}, "mean_difference": 2.08, "mean_absolute_difference_as_percent_of_the_mean_size": 96.4, "mean_absolute_difference_in_changes_between_members_as_percent_of_their_mean_size": 53.0}}}, {"quantity": "the reaction energy, in eV", "methods_and_checks": ["Plane-wave PAW DFT on slabs in VASP 6.6.1, with no zero-point terms. A learned potential proposed the structures, r²SCAN+rVV10 converged them, and any other method is a single point on those. This sort of step missed our check against measurements. Against 4 measured apparent activation energies, of silanes with silica's OH and of water with Al–CH₃, with zero-point terms added, r²SCAN+rVV10 was off by 0.27 eV on average (31% of their mean size), and too low in 2. On the same structures the error was 0.26 eV (30%) in HSE06-D3(BJ), 0.28 eV (33%) in rev-vdW-DF2, 0.48 eV (56%) in RPBE. Of 5 differences over 0.3 eV between those cases, r²SCAN+rVV10 had the right sign in 3, and was off by 0.45 eV (55%) on average. One reference was measured in supercritical CO₂, and one is our slope through two measured rates. No barrier of a metal precursor, or on a nitride, was checked. As a rough test of energies, one molecule's ligand exchanges in r²SCAN+rVV10 released this share of a whole cycle's measured heat, which includes the film's condensation: 72% for Al₂O₃. These checks, and any counts of repeated searches, are from calculations in our DFT code, another code. On our DFT code's structures for 81 cases, VASP's barriers and energies differed from that code's by a mean 0.016 eV in r²SCAN+rVV10 (1.4% of their mean size), by 0.009 eV or less in HSE06-D3(BJ) and RPBE (under 1%), and by 0.031 eV in rev-vdW-DF2 (3%). In the 38 quickest of 64 cases that were repeated whole, r²SCAN+rVV10's values differed by a median 0.013 eV (1%). But three of those searches ended with another path or site, and had values up to fourfold, or 1.5 eV, apart. RPBE has no dispersion term, so can put a state that dispersion binds, as it does a large adsorbed molecule, far too high. The methods' agreement is therefore also counted without it."], "members": [{"member": "amorphous Ta₂O₅ with 4.7 OH per nm²", "note": "Its own record lists a doubt. It lies at whichever site of one amorphous patch its own search chose, so a difference from another member can be that of their sites.", "r²SCAN+rVV10": -1.65, "HSE06-D3(BJ)": -1.72, "rev-vdW-DF2": -1.45, "RPBE": -0.33}, {"member": "chlorinated α-Al₂O₃(0001), with 5.1 terminal Cl and 5.1 bridging OH per nm²", "note": "Its own record lists a doubt. In RPBE another of its products lies lower.", "r²SCAN+rVV10": 0.92, "HSE06-D3(BJ)": 0.68, "rev-vdW-DF2": 0.91, "RPBE": 3.2}, {"member": "hydroxylated monoclinic HfO₂(-111), with 2.3 terminal OH, 2.3 bridging OH and 2.3 H₂O per nm²", "note": "Its own record lists a doubt. Its largest rise ends at a product far above its lowest.", "r²SCAN+rVV10": -2.0, "HSE06-D3(BJ)": -2.16, "rev-vdW-DF2": -1.62, "RPBE": -0.32}, {"member": "hydroxylated monoclinic ZrO₂(-111), with 2.3 terminal OH, 2.3 bridging OH and 2.3 H₂O per nm²", "note": "Its own record lists a doubt.", "r²SCAN+rVV10": -1.97, "HSE06-D3(BJ)": -2.14, "rev-vdW-DF2": -1.59, "RPBE": -0.24}, {"member": "hydroxylated wurtzite ZnO(10-10), with 3.0 terminal OH, 3.0 bridging OH and 3.0 H₂O per nm²", "note": "Its own record lists a doubt. In RPBE another of its products lies lower.", "r²SCAN+rVV10": -1.37, "HSE06-D3(BJ)": -1.33, "rev-vdW-DF2": -0.95, "RPBE": 0.35}, {"member": "hydroxylated α-Al₂O₃(0001), with 5.1 terminal OH and 5.1 bridging OH per nm²", "note": "Its own record lists a doubt. Its largest rise ends at a product far above its lowest.", "r²SCAN+rVV10": -1.48, "HSE06-D3(BJ)": -1.52, "rev-vdW-DF2": -1.24, "RPBE": 0.72}], "agreement": {"margin": 0.03, "all methods but RPBE": {"on_each_member's_sign": {"agree": 6, "disagree": 0}, "on_each_pair's_order": {"agree": 14, "disagree": 0, "too_close_to_tell": 1}}, "all methods": {"on_each_member's_sign": {"agree": 4, "disagree": 2}, "on_each_pair's_order": {"agree": 11, "disagree": 2, "too_close_to_tell": 2}}, "HSE06-D3(BJ) against r²SCAN+rVV10": {"on_each_member's_sign": {"agree": 6, "disagree": 0}, "on_each_pair's_order": {"agree": 14, "disagree": 0, "too_close_to_tell": 1}, "mean_difference": -0.107, "mean_absolute_difference_as_percent_of_the_mean_size": 7.7, "mean_absolute_difference_in_changes_between_members_as_percent_of_their_mean_size": 11.3}, "rev-vdW-DF2 against r²SCAN+rVV10": {"on_each_member's_sign": {"agree": 6, "disagree": 0}, "on_each_pair's_order": {"agree": 14, "disagree": 0, "too_close_to_tell": 1}, "mean_difference": 0.268, "mean_absolute_difference_as_percent_of_the_mean_size": 17.4, "mean_absolute_difference_in_changes_between_members_as_percent_of_their_mean_size": 17.1}, "RPBE against r²SCAN+rVV10": {"on_each_member's_sign": {"agree": 4, "disagree": 2}, "on_each_pair's_order": {"agree": 11, "disagree": 2, "too_close_to_tell": 2}, "mean_difference": 1.82, "mean_absolute_difference_as_percent_of_the_mean_size": 116.4, "mean_absolute_difference_in_changes_between_members_as_percent_of_their_mean_size": 38.4}}}]}